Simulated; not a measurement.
{"formula": "C6H5AgN2O2S", "space_group": "P2_1/c", "property": "electric field gradients and quadrupole couplings", "method": {"name": "r²SCAN+rVV10", "program": "dft", "known_error": "In our tests on 74 crystals, 83 quadrupole couplings of various elements lay typically 10% from the measured ones, and within 25% four times in five, though small ones can be far off."}, "notes": ["The gradients are for atoms at rest. Vzz is the tensor's principal value of largest size. A coupling is the size of eQVzz/h, for the isotope's tabulated quadrupole moment Q (Stone, IAEA, INDC(NDS)-0833, 2021). A site's number counts its element's sites in the structure's order.", "Our tests had no ²H, and no ¹⁴N in a molecule. Where water or a CH₃, NH₃ or NH₄ group turns, a measured coupling is an average, and can be far smaller.", "The remaining notes are on the crystal's structure and ground state.", "r²SCAN+rVV10 puts Cu's and Ag's filled d levels too high, so such a compound's gap is typically 0.6 to 1.1 eV too narrow, and can close."], "caution": "Some of these results are doubtful; see the notes after them.", "values": {"sites": {"Ag": {"Vzz_1e21_V_per_m2": 15.1, "asymmetry": 0.43}, "C1": {"Vzz_1e21_V_per_m2": 2.86, "asymmetry": 0.89}, "C2": {"Vzz_1e21_V_per_m2": 3.53, "asymmetry": 0.16}, "C3": {"Vzz_1e21_V_per_m2": -1.98, "asymmetry": 0.82}, "C4": {"Vzz_1e21_V_per_m2": 3.29, "asymmetry": 0.16}, "C5": {"Vzz_1e21_V_per_m2": -2.72, "asymmetry": 0.98}, "C6": {"Vzz_1e21_V_per_m2": 3.34, "asymmetry": 0.77}, "O1": {"Vzz_1e21_V_per_m2": -9.75, "asymmetry": 0.94, "isotope": "17O", "quadrupole_coupling_size_MHz": 6.03, "highest_NQR_line_MHz": 1.61}, "O2": {"Vzz_1e21_V_per_m2": -12.2, "asymmetry": 0.46, "isotope": "17O", "quadrupole_coupling_size_MHz": 7.56, "highest_NQR_line_MHz": 2.18}, "N1": {"Vzz_1e21_V_per_m2": -7.63, "asymmetry": 0.44, "Vzz_axis": "at 60° to its shortest bond (to C)", "isotope": "14N", "quadrupole_coupling_size_MHz": 3.77, "highest_NQR_line_MHz": 3.24}, "N2": {"Vzz_1e21_V_per_m2": -10.0, "asymmetry": 0.29, "Vzz_axis": "at 59° to its shortest bond (to C)", "isotope": "14N", "quadrupole_coupling_size_MHz": 4.96, "highest_NQR_line_MHz": 4.08}, "H1": {"Vzz_1e21_V_per_m2": 2.6, "asymmetry": 0.12, "isotope": "2H", "quadrupole_coupling_size_MHz": 0.18, "highest_NQR_line_MHz": 0.14}, "H2": {"Vzz_1e21_V_per_m2": 2.66, "asymmetry": 0.06, "isotope": "2H", "quadrupole_coupling_size_MHz": 0.184, "highest_NQR_line_MHz": 0.141}, "H3": {"Vzz_1e21_V_per_m2": 2.7, "asymmetry": 0.07, "isotope": "2H", "quadrupole_coupling_size_MHz": 0.186, "highest_NQR_line_MHz": 0.143}, "H4": {"Vzz_1e21_V_per_m2": 2.73, "asymmetry": 0.06, "isotope": "2H", "quadrupole_coupling_size_MHz": 0.188, "highest_NQR_line_MHz": 0.144}, "H5": {"Vzz_1e21_V_per_m2": 2.71, "asymmetry": 0.08, "isotope": "2H", "quadrupole_coupling_size_MHz": 0.187, "highest_NQR_line_MHz": 0.144}, "S": {"Vzz_1e21_V_per_m2": -18.2, "asymmetry": 0.9, "isotope": "33S", "quadrupole_coupling_size_MHz": 30.5, "highest_NQR_line_MHz": 17.2}}}, "structure": {"cell": {"a": 9.902, "b": 10.661, "c": 6.661, "beta": 100.28}, "sites": [["Ag", "4e", 0.0751, 0.0283, 0.3332], ["C", "4e", 0.1629, 0.7484, 0.9163], ["C", "4e", 0.2274, 0.2447, 0.8553], ["C", "4e", 0.2382, 0.6433, 0.3917], ["C", "4e", 0.2788, 0.1108, 0.844], ["C", "4e", 0.3474, 0.6298, 0.8674], ["C", "4e", 0.4207, 0.7386, 0.8482], ["O", "4e", 0.1075, 0.2393, 0.3936], ["O", "4e", 0.3075, 0.1704, 0.3243], ["N", "4e", 0.2179, 0.6358, 0.9017], ["N", "4e", 0.3666, 0.6472, 0.3593], ["H", "4e", 0.0585, 0.7468, 0.4442], ["H", "4e", 0.2992, 0.0916, 0.6909], ["H", "4e", 0.3734, 0.0969, 0.9541], ["H", "4e", 0.3893, 0.5369, 0.8529], ["H", "4e", 0.4751, 0.2359, 0.6807], ["S", "4e", 0.1529, 0.001, 0.9033]], "relaxed_in": "r²SCAN+rVV10", "starting_structure": "a measured one from the Crystallography Open Database"}, "ground_state": {"method": "r²SCAN+rVV10", "program": "dft", "energy_above_hull_meV_per_atom": 277, "magnetic_order": "none"}, "notes_on_the_results": {"notes": ["By Löwdin's projections, N1's p orbital along the axis of Vzz holds 1.58 electrons, and the two across it 1.17 each on average; N2's p orbital along the axis of Vzz holds 1.61 electrons, and the two across it 1.13 each on average. These counts move charge from anions to cations, so they compare only between sites with like neighbours, and to about 0.03 electron. In our tests such counts followed large changes of a gradient, but not always those of about 10%.", "Where the asymmetry is near 1, Vzz's sign and axis say little.", "The remaining notes are on the crystal's structure and ground state.", "Its volume ends 6% smaller than in the measured structure from which it began. The calculation leaves out thermal and zero-point expansion."]}, "run_times": {"this_property": ["r²SCAN+rVV10 single point with electric field gradients (68 atoms, 60 k-points): 31 s on 16 vCPUs (AMD EPYC).", "r²SCAN+rVV10 single point (68 atoms, 60 k-points): 53 s on 16 vCPUs (AMD EPYC).", "Together these used 22 vCPU-minutes."]}}